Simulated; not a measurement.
{"formula": "K2BaNpO5", "space_group": "Immm", "property": "magnetic ordering temperature, exchange couplings and magnons", "method": {"name": "r²SCAN+U (U = 1 eV on Np) fit to collinear orders' energies, with a classical Monte Carlo", "program": "The DFT code and UppASD 6.0.2", "known_error": "Our tests had too few crystals with such spins to give its error."}, "notes": ["The couplings are from the energies of collinear orders, with the relaxed crystal held. 16 runs were made, in cells of up to 36 atoms. The k-meshes have 15 to 36 points.", "The Curie–Weiss temperature is much rougher than an ordering temperature, and can have the wrong sign where couplings compete.", "With the same couplings, quantum spins S would have mean-field and Curie–Weiss temperatures (S + 1)/S times as large as these classical ones.", "With a U the couplings and magnons may still be too strong. Classical spins order too low, which can hide that in the temperature.", "The remaining notes are on the crystal's structure and ground state.", "The ground state's moments on neptunium are the spins alone, without the orbital moments that spin–orbit coupling brings. The real moments on neptunium, and their order, may be quite different, or they may vanish.", "With spin–orbit coupling a gap in r²SCAN+U is usually too narrow, so it needn't be nearer the real one than the gap without.", "r²SCAN+U can choose the wrong magnetic order, or give one to a crystal that really has none."], "caution": "Some of these results are doubtful; see the notes after them.", "structure": {"cell": {"a": 4.267, "b": 6.048, "c": 12.704}, "sites": [["K", "4i", 0, 0, 0.2794], ["Ba", "2b", 0, 0.5, 0.5], ["Np", "2d", 0.5, 0, 0.5], ["O", "2c", 0.5, 0.5, 0], ["O", "8l", 0, 0.2592, 0.1104]], "relaxed_in": "r²SCAN+U (U = 1 eV on Np)", "starting_structure": "a calculated one from the Alexandria database"}, "values": {"neel_temperature_K": null}, "ground_state": {"method": "r²SCAN+U", "program": "dft", "energy_above_hull_meV_per_atom": 13, "magnetic_order": "antiferromagnetic"}, "notes_on_the_results": {"notes": ["Because of the f moments of Np, none of the figures below is given as a value.", "They are fitted to E = −Σ J e·e over pairs of unit vectors, so a positive J favours parallel spins. There are 5 couplings, out to 8.5 Å, which take in those of longer bonds. The fit misses the energies by 0.00 meV per spin, where those energies span 6.3 meV per spin. The spins are Np 1.0 μB, by the orders' net moments. Spin–orbit coupling is left out, and the functional describes the f moments of Np badly, so what follows may be far from the truth.", "The chief couplings in meV, each with the first atom's number of such neighbours and how their spins lie: Np–Np −2.99 (2 at 4.27 Å, opposed), −0.14 (2 at 6.05 Å, opposed), +0.01 (8 at 7.35 Å, half opposed), −0.01 (4 at 7.40 Å, parallel), −0.01 (2 at 8.53 Å, parallel).", "All of one atom's couplings add up to: Np +6.19 meV. In such a sum each counts as positive where it favours this order. In the model, parallel spins lie 6.2 meV per spin above this order, with the structure held.", "In the model this order is stable against every small turn, so no spiral, canting or other order lies lower.", "In a classical Monte Carlo (UppASD) it orders at 4.4 K, against 24 K in mean field. In one direction its order has next to no stiffness, since its layers or chains are hardly coupled or since couplings cancel, and a lone layer or chain of such spins never quite orders. So the Monte Carlo's figure is only an estimate: the temperature at which the order spreads across the finite sample that was simulated, or across one of its layers. Whether and where the real crystal orders would depend on its anisotropy and on quantum fluctuations, which are left out. The Curie–Weiss temperature is −24 K for these classical spins.", "Magnons, by UppASD's linear spin-wave theory without anisotropy: their band is 12 meV wide, and long waves travel at 7.8 km/s in the fastest direction. The long waves' speed in the slowest direction couldn't be settled."]}, "run_times": {"this_property": ["r²SCAN+U single point, 8 runs (18 atoms, spin-polarised): from 37 s (3×3×3 k-mesh) to 75 s (30 k-points) on 4 vCPUs (Intel Xeon), summing to 7.5 min.", "r²SCAN+U single point, 8 runs (36 atoms, spin-polarised): from 40 s (15 k-points) to 66 s (24 k-points) on 16 vCPUs (Intel Xeon), summing to 6.7 min.", "UppASD, classical Heisenberg Monte Carlo temperature scan with the model's ground state and spin waves (2 spins and 18 couplings per cell, supercells of some thousands of spins): 28 s on 16 vCPUs (AMD EPYC).", "Together these used 2.4 vCPU-hours."]}}